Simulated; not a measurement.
{"formula": "RbNaPaBr6", "space_group": "P-31c", "property": "Bader charges", "method": {"name": "r²SCAN+rVV10, with Bader's analysis of the density", "program": "our DFT code", "known_error": "In our tests on over 100 crystals, our DFT code's and VASP's mean charges of an element differed by 0.01 e in the median, and by about 0.3 e at most, in perchlorates, where our DFT code's match a calculation with all the electrons."}, "notes": ["A Bader charge is not an oxidation state: in a salt it's usually smaller, and in an alloy it also counts how the atoms share the space.", "Our own script averages the atoms' charges, and gives any maximum of the density on a bond between two like atoms of a non-metal or metalloid to those atoms.", "The values leave out spin–orbit coupling.", "The remaining notes are on the crystal's structure and ground state.", "Few compounds of Pa have been made, so a missing competing phase is likelier than usual.", "A partly filled 5f shell has several states in r²SCAN, and a calculation can end in one that is up to 0.1 eV per atom above the lowest, with another gap and another ranking of the magnetic orders.", "r²SCAN puts the filled 5f levels of protactinium too high and the empty ones too low, so the real gap may be much wider than r²SCAN's, as it was by 1.5 to 2 eV in our tests of three dioxides.", "With spin–orbit coupling a gap in r²SCAN+rVV10 is usually too narrow, so it needn't be nearer the real one than the gap without.", "r²SCAN+rVV10 can choose the wrong magnetic order, or give one to a crystal that really has none."], "caution": "The crystal's structure or ground state is in some doubt; see the notes after the results.", "structure": {"cell": {"a": 7.472, "c": 14.128}, "sites": [["Rb", "2b", 0, 0, 0], ["Na", "2c", "1/3", "2/3", 0.25], ["Pa", "2d", "2/3", "1/3", 0.25], ["Br", "12i", 0.0131, 0.378, 0.6343]], "relaxed_in": "r²SCAN+rVV10", "starting_structure": "a calculated one from the Alexandria database"}, "values": {"mean_charges_e": {"Rb": 0.86, "Na": 0.88, "Pa": 2.34, "Br": -0.68}, "mean_basin_volumes_Å3": {"Rb": 29.5, "Na": 9.5, "Pa": 20.8, "Br": 44.7}}, "ground_state": {"method": "r²SCAN+rVV10", "program": "our DFT code", "energy_above_hull_meV_per_atom": 25, "magnetic_order": "ferromagnetic", "kind_of_order_is_decided_in_this_method": false}, "notes_on_the_results": {"notes": ["The basins leave out 4% of the cell, where the density is under 0.001 electrons per bohr³.", "The remaining notes are on the crystal's structure and ground state.", "The ground state's moments on protactinium are the spins alone, without the orbital moments that spin–orbit coupling brings. The real moments on protactinium, and their order, may be quite different, or they may vanish.", "The magnetic order is undecided, since the lowest states are too close to rank with confidence. The spins lie 7.5 Å or more apart and hardly couple, so they would be paramagnetic at all but the lowest temperatures."]}, "run_times": {"this_property": ["Our DFT code, r²SCAN+rVV10 single point with Bader charges (18 atoms, 75 k-points, spin-polarised): 56 s on 16 vCPUs (Intel Xeon)."]}}